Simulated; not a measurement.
{"formula": "K2Pd2US4", "space_group": "C2/m", "property": "plasma frequency and Fermi velocity", "method": {"name": "r²SCAN", "program": "The DFT code and BoltzTraP2 26.3.1", "known_error": "In our tests on 28 metals, its plasma frequencies missed the measured ones by 13% in the median and were mostly too high, most of all in the magnets Fe and FeSn, at 1.7 and 2.6 times the measured."}, "notes": ["The sums over the Fermi surface are at 300 K, without spin–orbit coupling, averaged over magnetic domains. The plasma frequency is Drude's, unscreened. All electrons are taken to have one mean free path λ, which isn't calculated. Correlations that make electrons heavier are left out.", "In reality an actinide's 5f bands are much changed by spin–orbit coupling and by correlation, which are left out, so these figures are only a rough guide wherever those bands reach the Fermi level.", "These are the figures of the magnetic order that is given, and can change much with that order.", "The remaining notes are on the crystal's structure and ground state.", "A partly filled 5f shell has several states in r²SCAN, and a calculation can end in one that is up to 0.1 eV per atom above the lowest, with another gap and another ranking of the magnetic orders. In our tests, r²SCAN's volumes for metals with moments on uranium ran from 4% too small to 7% too large.", "DFT can miss strong correlation in the 5f bands of uranium, so the real states at the Fermi level may be quite different.", "r²SCAN can give a metal moments that are too large, or that the real one lacks, and can choose the wrong order."], "caution": "Some of these results are doubtful; see the notes after them.", "structure": {"cell": {"a": 14.526, "b": 3.981, "c": 7.58, "beta": 110.02}, "sites": [["K", "4i", 0.1347, 0, 0.5702], ["Pd", "4i", 0.3123, 0, 0.9858], ["U", "2a", 0, 0, 0], ["S", "4i", 0.1906, 0, 0.1885], ["S", "4i", 0.484, 0, 0.2305]], "relaxed_in": "r²SCAN", "starting_structure": "a calculated one from the Alexandria database"}, "values": {"plasma_frequency_eV": 0.74, "rms_fermi_velocity_1e5_m_per_s": 1.83, "resistivity_times_mean_free_path_1e-16_ohm_m2": 182, "lowest_plasma_frequency_eV": 0.14, "highest_plasma_frequency_eV": 1.15, "resistivity_times_mean_free_path_along_best_axis_1e-16_ohm_m2": 76.3, "resistivity_times_mean_free_path_along_worst_axis_1e-16_ohm_m2": null}, "ground_state": {"method": "r²SCAN", "program": "dft", "energy_above_hull_meV_per_atom": 47, "magnetic_order": "antiferromagnetic"}, "notes_on_the_results": {"notes": ["The plasma frequency is 1.15 eV along b, 0.53 at 2° from a and 0.14 at 2° from the normal to the ab plane, with a root mean square of 0.74. On their own k-mesh, these sums have 0.14 states per eV and atom at the Fermi level.", "The resistivity times λ is 76.3 × 10⁻¹⁶ Ω m² along b, 329 at 2° from a and 3300 at 2° from the normal to the ab plane, with a harmonic mean of 182. A product of over 999 isn't given as a value, since it is only rough, and the k-mesh's noise can make it far too low.", "A plasma frequency under 0.2 eV may be mostly the k-mesh's noise.", "A check of the slopes at some points suggests that the interpolation makes the plasma frequency about 4% too low.", "In this method it has few carriers, whose number rests on a slight overlap of the bands, so these figures are only rough.", "The remaining notes are on the crystal's structure and ground state.", "The ground state's moments on uranium are the spins alone, without the orbital moments that spin–orbit coupling brings. The real moments on uranium, and their order, may be quite different, and in many such metals they vanish.", "The ground state's bands, in r²SCAN, touch or overlap only slightly, and that functional can close a real gap.", "Spin–orbit coupling takes the ground state's density of states at the Fermi level from 0.19 to 0.29 per eV per atom."]}, "run_times": {"this_property": ["r²SCAN single point with band energies, 57 runs (18 atoms, 252 k-points, spin-polarised): from 59 s (bands at 397 k-points) to 5.1 min (bands at 510 k-points) on 16 vCPUs, summing to 2.8 h.", "BoltzTraP2, band interpolation and Boltzmann transport, 4 runs (18 atoms): from 2 s (12 bands, 106 irreducible k-points) to 18 s (14 bands, 2,041 irreducible k-points) on 4 vCPUs (AMD EPYC), summing to 28 s.", "BoltzTraP2, band interpolation and Boltzmann transport, 2 runs (18 atoms, 14 bands): 83 s (5,776 irreducible k-points) and 15 min (16,276 irreducible k-points) on 32 vCPUs.", "Together these used 54 vCPU-hours."]}}